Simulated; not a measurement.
{"fragment": "Mo((CH3)3CN)2(N(CH3)2)2", "formula": "MoC12H30N4", "covered_by": "CH3*, 10 in the cell, or 5.7 a nm²", "face": "Mo(110)", "about": "Part of a network of reactions for the thermal atomic layer deposition of Mo on itself. The slab was cut from the crystal at rev-vdW-DF2's lattice (a = 3.149 Å), and is 6.7 Å thick, with its lowest 50% of atoms held. In rev-vdW-DF2's tests of this slab with Cl, CO and an adatom, a finer k-mesh than the energies' moved an energy of adsorption by up to 0.03 eV (1.5%), a wider cell (where the site was the same) by 0.02 eV (0.8%), and more held layers by 0.02 eV (0.9%), where the percentages are of those energies' mean size. ", "method": "Plane-wave PAW DFT in our DFT code. rev-vdW-DF2 made the structures and vibrations, from starts that learned potentials proposed, and r²SCAN+rVV10, optB88-vdW and RPBE are single points on those structures. optB88-vdW is close kin to rev-vdW-DF2, so their agreement shows little. RPBE has no dispersion, so it binds large fragments too weakly, to the slab and to each other. A star marks what is adsorbed. Energies are electronic, with no zero-point energy unless they say so. PET-MAD ran with D3 dispersion. The slab is Mo100, with its lowest 50 atoms held, in a cell of 1.75 nm² by 30 Å, with a dipole correction. Its k-mesh is 2×2 shifted for structures and 3×3 for energies, which are extrapolated from a Gaussian smearing of 0.2 eV. Each energy had a search for lower electronic states. rev-vdW-DF2's also tested for a magnet, and the other methods have spin only where it found one. In a bond or a structure the slab's atoms are marked (s) and the layer's (l), and z is from the slab's highest atom under the layer alone. Atoms count as bonded within 1.22 times the sum of their covalent radii plus 0.1 Å, and hollows of different stacking aren't told apart. Wavenumbers are with the slab held still, so by the reduced mass the stretch of a bond to one of its atoms is too low, by up to about half where that atom is much the lighter. The layer is held still too, so the stretch of a heavy atom's bond to one of its light atoms can be several times too low. The layer's copies are spectators, and whatever the equation names is added to them. Every structure has that same count, which stay whole on the slab but are arranged anew, and its energy is taken against the layer alone, as its own search arranged it, which needn't be the lowest way. What is added can squeeze the spectators into the rest of a small cell, which can cost more than on a wide face at this coverage. Only a metal atom that is added, bare or in a complex, may bond to spectators, and not if one of its ligands is their like. Any other bond to one counts as another species, and so as another step. Whether such a layer would form, or last at a process's temperature, isn't tested here.", "the_layer_alone_in_rev-vdW-DF2": {"copies_by_their_bonds": {"C to 3 Mo; H to 1 Mo": 10}}, "known_errors": ["Against 9 binding energies of H, O and small molecules on Ru, Rh and Ir, derived from measurements, the mean absolute error was 0.33 eV (29% of the mean size) in rev-vdW-DF2, 0.49 (43%) in r²SCAN+rVV10, 0.33 (29%) in optB88-vdW and 0.29 (25%) in RPBE. In rev-vdW-DF2, all of them were too strong. RPBE's error is mostly that of NH₃ and two alkanes, which it binds too weakly or not at all. In rev-vdW-DF2, 7 differences between them of over 0.2 eV (0.61 on average) were 25% off, and 100% had the right sign. So rev-vdW-DF2 missed our pass mark (0.2 eV and 25%, with differences under 50% off and 85% right in sign). Trends between faces are barely tested. No measured case had a halogen, a precursor or a large ligand, or was on Mo or a compound.", "In all 26 whole reactions that were checked against tabulated enthalpies (of metal halides, carbonyls and RuO₄), all four methods put the way from the gaseous precursor to the film too far uphill, by a mean 1.6 to 1.9 eV a molecule (47% to 57% of the mean size). Their spread doesn't show this error, and how it's shared among the steps is unknown.", "That check is of clean faces. Among spectators only two values were checked, water's binding among O on Ru and CO's barrier to burning among O on Rh (with 0.44 of a layer, against the measured 0.5), and the mean absolute error was 0.18 eV (20% of the mean size) in rev-vdW-DF2, 0.33 (37%) in r²SCAN+rVV10, 0.18 (21%) in optB88-vdW and 0.27 (30%) in RPBE. These are too few for a pass.", "A lower arrangement may exist. A fragment that is no step's reactant has seldom had such a start.", "Of 161 random states and tops on covered faces, a search twice as long from another seed found one lower by over 0.1 eV for 29 (18%), by 1.12 eV at most, and only a higher one for 25. It found one for 1 of the 2 that had none.", "In 14 random cases with no spin in the narrower cells, VASP's r²SCAN+rVV10 gave the saddles' heights over their two ends within 0.008 eV of this program's on average (1.0% of their mean size), and 0.04 eV at worst."], "search": "The learned potential PET-MAD relaxed 56 starts, and then 32 changes to the lowest. The starts brought the free molecule down onto the layer or into a hole in it, or took its poses from the clean face, so a lower form may lie behind a barrier. Some were set aside, as it broke up (4 starts); two spectators came within bonding distance (1 start). Another learned potential relaxed the lowest again. DFT relaxed 5 of the proposed structures.", "reaction": "Mo((CH3)3CN)2(N(CH3)2)2(g) → Mo((CH3)3CN)2(N(CH3)2)2*", "its_energy_eV": {"covered": {"rev-vdW-DF2": -0.83, "r²SCAN+rVV10": -0.98, "optB88-vdW": -1.13, "RPBE": 0.57, "range": "1.70 eV, 194% of their mean size (0.30 eV without RPBE)", "signs": "differ, but only by RPBE's"}, "clean": {"rev-vdW-DF2": -4.68, "r²SCAN+rVV10": -5.28, "optB88-vdW": -4.69, "RPBE": -0.43}}, "rise_from_the_clean_face_eV": {"rev-vdW-DF2": 3.85, "r²SCAN+rVV10": 4.29, "optB88-vdW": 3.56, "RPBE": 1.0, "range": "3.29 eV, 104% of their mean size (0.73 eV without RPBE)", "signs": "agree"}, "entrance": "PET-MAD pressed the molecule through the layer onto the slab and lifted it off in several ways, and DFT relaxed only the highest point of the lowest one or two, with the height of its centre held and springs that keep its bonds from stretching far, which can raise it. A point whose layer then moved by over 0.8 Å is passed over, so the easiest way in may be lower. It lay 4.2 Å from the slab, and at 0.83 eV against the free molecule in rev-vdW-DF2. It was still 1.3 Å above the layer there, so that energy probably comes from bending the molecule or rearranging the layer, which weren't told apart. It may be a real cost of getting ready to bind, or may be the search's. The layer moved by up to 0.5 Å in that relaxation, so a point further in may lie higher.", "in_rev-vdW-DF2": {"bonded": "it lies clear of the slab", "bonded_on_the_clean_face": "Mo to 4 Mo; N to 1 Mo (×4)", "bonds_to_the_slab_Å": "none, and the nearest contact is 3.52 Å", "own_bonds_Å": {"C2–C6": 1.54, "C6–C7": 1.54, "C6–C11": 1.54, "Mo1–N15": 1.77, "C6–N15": 1.44, "C16–C20": 1.54, "C20–C21": 1.54, "C20–C25": 1.54, "Mo1–N29": 1.77, "C20–N29": 1.44, "Mo1–N34": 1.98, "C30–N34": 1.45, "N34–C35": 1.45, "Mo1–N43": 1.98, "C39–N43": 1.45, "N43–C44": 1.45}, "bader_charge_e": -0.04, "bader_charges_e": {"Mo1": 2.16, "C2": 0.03, "C6": 0.4, "C7": 0.03, "C11": 0.02, "N15": -1.09, "C16": 0.02, "C20": 0.4, "C21": 0.03, "C25": 0.03, "N29": -1.08, "C30": 0.35, "N34": -1.09, "C35": 0.35, "C39": 0.34, "N43": -1.1, "C44": 0.34}, "work_function_eV": {"the_layer_alone": 3.5, "with_it": 3.35}, "wavenumbers_cm-1": "19 28 31 39 41 45 46 52 58 62 70 74 85 87 90 124 135 162 184 194 199 213 220 232 238 241 244 262 273 277 283 289 295 308 320 329 337 353 360 363 368 456 504 509 521 563 567 574 589 792 792 892 893 895 897 931 933 958 968 1008 1009 1010 1013 1039 1041 1066 1072 1107 1110 1119 1132 1153 1154 1187 1191 1192 1196 1199 1232 1237 1242 1332 1333 1335 1337 1365 1367 1383 1386 1403 1410 1415 1417 1420 1425 1427 1428 1429 1430 1432 1435 1436 1437 1438 1441 1442 1444 1452 1456 1459 1461 2827 2839 2858 2863 2869 2875 2890 2898 2926 2929 2932 2935 2939 2941 2995 3000 3001 3004 3005 3009 3010 3011 3012 3014 3016 3017 3017 3025 3026 3039", "to_the_nearest_spectators_Å": ["H18–H(l) 2.15", "H46–H(l) 2.16", "H27–H(l) 2.32"], "structure_Å": "Mo1 0.00 0.00 6.05; C2 -3.57 1.04 6.99; H3 -3.37 0.42 7.88; H4 -4.65 1.28 6.96; H5 -3.00 1.97 7.09; C6 -3.15 0.28 5.72; C7 -3.94 -1.03 5.60; H8 -3.77 -1.66 6.49; H9 -3.63 -1.59 4.71; H10 -5.02 -0.83 5.52; C11 -3.41 1.16 4.48; H12 -2.87 2.11 4.56; H13 -4.49 1.38 4.39; H14 -3.09 0.65 3.57; N15 -1.75 -0.04 5.81; C16 2.15 3.17 4.62; H17 3.06 2.68 4.99; H18 1.90 2.75 3.63; H19 2.37 4.25 4.48; C20 0.99 2.97 5.60; C21 1.32 3.63 6.95; H22 2.25 3.22 7.37; H23 1.45 4.72 6.82; H24 0.51 3.46 7.67; C25 -0.30 3.57 5.02; H26 -1.13 3.45 5.72; H27 -0.56 3.06 4.08; H28 -0.17 4.65 4.81; N29 0.82 1.55 5.82; C30 1.37 0.03 8.78; H31 1.98 0.75 8.23; H32 0.96 0.53 9.68; H33 2.03 -0.79 9.14; N34 0.31 -0.49 7.94; C35 -0.54 -1.43 8.65; H36 -1.35 -1.79 8.01; H37 0.04 -2.31 9.00; H38 -0.99 -0.96 9.55; C39 2.21 -1.32 4.46; H40 2.75 -2.19 4.90; H41 2.70 -0.40 4.81; H42 2.34 -1.39 3.36; N43 0.81 -1.32 4.82; C44 0.10 -2.45 4.25; H45 0.52 -3.42 4.60; H46 0.19 -2.45 3.14; H47 -0.96 -2.42 4.51; H(l) 2.94 1.48 2.25; H(l) -1.02 -3.83 2.02; H(l) -1.69 3.86 2.22"}, "notes": ["Mo((CH3)3CN)2(N(CH3)2)2* is bound differently on the clean face (Mo to 4 Mo; N to 1 Mo (×4)), so the two faces' values are of unlike states."], "run_times": ["a search for a fragment's layers with the learned potential PET-MAD (188 atoms): 8,677 s on 16 vCPUs (Intel Xeon).", "anneals by molecular dynamics, and relaxations with a learned potential, and not DFT (140 atoms): 128 s on one shared H100.", "relaxations with a learned potential, and not DFT, 2 runs (140 to 187 atoms): 3 s each on one shared H100.", "rev-vdW-DF2 relaxation of a slab in our DFT code, 9 runs (140 to 187 atoms): 132 to 1,361 s each on 16 vCPUs (AMD EPYC, Intel Xeon).", "rev-vdW-DF2 single point on a slab in our DFT code, with a search for lower electronic states, 3 runs (140 atoms): 285 to 637 s each on 16 vCPUs (Intel Xeon).", "a search for a fragment's poses with the learned potential PET-MAD (147 atoms): 1,526 s on 16 vCPUs (AMD EPYC).", "a search for a fragment's poses among spectators with the learned potential PET-MAD (187 atoms): 2,883 s on 16 vCPUs (AMD EPYC).", "a run of our DFT code that needed more memory, 4 runs (140 to 187 atoms): 226 to 332 s each on 16 vCPUs (AMD EPYC).", "rev-vdW-DF2 single point on a slab in our DFT code, with a search for lower electronic states, 4 runs (140 to 187 atoms): 330 to 444 s each on 32 vCPUs (AMD EPYC).", "r²SCAN+rVV10 single point on a slab in our DFT code, with a search for lower electronic states, 4 runs (140 to 187 atoms): 387 to 2,154 s each on 16 vCPUs (AMD EPYC, Intel Xeon).", "optB88-vdW single point on a slab in our DFT code, with a search for lower electronic states, 4 runs (140 to 187 atoms): 190 to 561 s each on 16 vCPUs (AMD EPYC, Intel Xeon).", "RPBE single point on a slab in our DFT code, with a search for lower electronic states, 4 runs (140 to 187 atoms): 141 to 648 s each on 16 vCPUs (AMD EPYC, Intel Xeon).", "rev-vdW-DF2 force constants of an adsorbate by finite differences in our DFT code, 8 runs (187 atoms): 1,735 to 3,602 s each on 16 vCPUs (AMD EPYC, Intel Xeon).", "rev-vdW-DF2 relaxation with a molecule's height held in our DFT code, with the learned potential PET-MAD choosing the steps, 2 runs (187 atoms): 727 to 806 s each on 16 vCPUs (AMD EPYC, Intel Xeon)."]}